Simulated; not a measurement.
{"formula": "BaPdIn3", "space_group": "Cmcm", "property": "plasma frequency and Fermi velocity", "method": {"name": "r²SCAN", "program": "The DFT code and BoltzTraP2 26.3.1", "known_error": "In our tests on 28 metals, its plasma frequencies missed the measured ones by 13% in the median and were mostly too high, most of all in the magnets Fe and FeSn, at 1.7 and 2.6 times the measured."}, "notes": ["BoltzTraP2 interpolated the bands from 2376 irreducible k-points. The sums over the Fermi surface are at 300 K, without spin–orbit coupling. The plasma frequency is Drude's, unscreened. All electrons are taken to have one mean free path λ, which isn't calculated. Correlations that make electrons heavier are left out."], "structure": {"cell": {"a": 7.008, "b": 11.506, "c": 6.716}, "sites": [["Ba", "4c", 0, 0.2404, 0.25], ["Pd", "4c", 0, 0.8943, 0.25], ["In", "4c", 0, 0.6604, 0.25], ["In", "8e", 0.2546, 0, 0]], "relaxed_in": "r²SCAN", "starting_structure": "a calculated one from the Alexandria database"}, "values": {"plasma_frequency_eV": 3.79, "rms_fermi_velocity_1e5_m_per_s": 6.39, "resistivity_times_mean_free_path_1e-16_ohm_m2": 23.7, "lowest_plasma_frequency_eV": 3.35, "highest_plasma_frequency_eV": 4.13, "resistivity_times_mean_free_path_along_best_axis_1e-16_ohm_m2": 20.2, "resistivity_times_mean_free_path_along_worst_axis_1e-16_ohm_m2": 29.7}, "ground_state": {"method": "r²SCAN", "program": "dft", "energy_above_hull_meV_per_atom": 2, "magnetic_order": "none"}, "notes_on_the_results": {"notes": ["The plasma frequency is 4.13 eV along c, 3.85 along a and 3.35 along b, with a root mean square of 3.79. On their own k-mesh, these sums have 0.36 states per eV and atom at the Fermi level.", "The resistivity times λ is 20.2 × 10⁻¹⁶ Ω m² along c, 23.2 along a and 29.7 along b, with a harmonic mean of 23.7."]}, "run_times": {"this_property": ["r²SCAN single point with band energies, 10 runs (10 atoms, 180 k-points): from 14 s (bands at 142 k-points) to 49 s (bands at 1,188 k-points) on 16 vCPUs (AMD EPYC), summing to 4.2 min.", "BoltzTraP2, band interpolation and Boltzmann transport, 5 runs (10 atoms, 6 bands): from 8 s (58 irreducible k-points) to 43 s (2,376 irreducible k-points) on 4 vCPUs (AMD EPYC), summing to 80 s.", "Together these used 73 vCPU-minutes."]}}